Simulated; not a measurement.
{"formula": "NbV2Rh", "space_group": "Ama2", "property": "optical response and colour of a metal", "method": {"name": "r²SCAN", "program": "dft", "known_error": "In our tests on 21 metals, its reflectance near 633 nm missed the measured one by 4 percentage points in the median, but by 19 to 28 in copper, TiN and AuAl₂, and in an earlier test by 38 in VN."}, "notes": ["The spectrum is that of independent particles, without local fields or spin–orbit coupling. The free electrons' damping isn't calculated, but taken as 0.1 eV. The transitions between bands are smeared by 0.1 eV, and their lifetimes, which would smooth peaks and dips, are left out.", "A reflectance is a flat surface's at normal incidence, and the colour is that of its mirror reflection in daylight. They and ε are means over polarisations. The film is free-standing and has that mean ε, and the sunlight is AM1.5G. The sphere is far smaller than the wavelength, and a value for a range is a mean over photon energy.", "The lowest plasmon is taken as the first energy at which ε₁ rises through zero with an ε₂ under 2, or under 5 if that zero is sharp. The strongest peak of energy loss can lie far higher. Over 8 eV ε₁ often grazes zero, so the plasmon can be many eV wide, and another zero could have counted. Its energy hasn't been tested against measurement."], "values": {"unscreened_plasma_energy_of_free_electrons_eV": 3.62, "least_unscreened_plasma_energy_over_polarisations_eV": 3.52, "polarisation_of_plasmon_and_onset": "none, as they are those of the mean ε", "lowest_plasmon_eV": 10.72, "interband_onset_eV": null, "reflectance_percent": {"450 nm": 62, "550 nm": 69, "633 nm": 70, "650 nm": 69}, "permittivity_at_633_nm": {"ε1": -12, "ε2": 44}, "interband_ε2": {"0.5 eV": 108, "0.75 eV": 87, "1 eV": 60, "1.25 eV": 56, "1.5 eV": 59, "2 eV": 41, "3 eV": 17, "5 eV": 13}, "plasmonic_quality_−ε1/ε2_at_633_nm": 0.26, "colour_CIELAB": {"L*": 86, "a*": -1, "b*": 6, "C*": 6}, "sunlight_absorbed_by_an_opaque_piece_percent": 32, "daylight_through_a_10_nm_film_percent": 12, "width_of_hyperbolic_range_eV": 0.0, "absorption_of_a_small_sphere_in_water_um2_per_um3": {"400 to 700 nm": 11, "700 to 1350 nm": 2.5}, "mean_interband_ε2_from_800_to_2500_nm": 71}, "structure": {"cell": {"a": 4.883, "b": 6.938, "c": 6.922}, "sites": [["Nb", "4b", 0.25, 0.1291, 0], ["V", "4a", 0, 0, 0.378], ["V", "4b", 0.25, 0.3781, 0.2474], ["Rh", "4b", 0.25, 0.2456, 0.6241]], "relaxed_in": "r²SCAN", "starting_structure": "a calculated one from the Open Quantum Materials Database"}, "ground_state": {"method": "r²SCAN", "program": "dft", "energy_above_hull_meV_per_atom": 48, "magnetic_order": "none"}, "notes_on_the_results": {"notes": ["The free electrons' plasma energy is 3.62 eV (3.5 along a, 3.7 along b and 3.7 along c). The mean ε₁ first rises through zero at 0.36 eV, but with an ε₂ of 140 that is too damped to count as a plasmon. The lowest zero that is sharp, or has little loss, is the plasmon at 10.72 eV.", "The mean ε₂ of the transitions between bands is already over 1 at 0.3 eV, the lowest energy that is looked at, so no onset is given. A clear window, in which it stays under 1 just above the plasmon, is looked for only where the plasmon lies under 5 eV.", "At 633 nm, depending on the polarisation, it reflects 69% along a, 70% along b and 71% along c, a contrast of 2 points.", "The absorption of a small sphere of it in water has no strong, clear peak between 0.5 and 5 eV, but rises to 39 μm² per μm³ by 5 eV. The sphere's plasmon needs ε₁ near −3.5 and a small ε₂.", "From 0.87 eV to 0.94 eV, ε₁ is negative for one polarisation and positive for another. But to count as hyperbolic it has to be larger in size than ε₂ in both, and no such range is 0.05 eV wide. Within that stretch it comes nearest at 0.90 eV, where ε is −2.7 + 68i along a, 2.7 + 65i along b and −1.1 + 69i along c."]}, "run_times": {"this_property": ["r²SCAN single point with independent-particle optics (8 atoms, 500 k-points, 134 bands, k·p interpolation between the k-points): 2.5 min on 4 vCPUs (AMD EPYC)."]}}